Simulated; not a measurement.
{"formula": "Mg2FeNb2O8", "space_group": "C2/c", "property": "band gap", "method": {"name": "HSE06, without phonons or spin–orbit coupling", "program": "dft", "known_error": "In our tests on 44 magnetic insulators of 3d metals, HSE06 missed the measured gap, mostly an edge of absorption, by 0.7 eV on average, and was usually too wide."}, "notes": ["The least direct gap is taken within one spin.", "HSE06's band edges were sought on its k-mesh, at points where the ground state's bands lie at or near their edges, and where its own levels pointed to a narrower gap. So a place that symmetry doesn't fix is usually taken from those bands, and is only rough.", "Excitations within a partly filled d shell can absorb light far below this gap.", "Coordinates of k are in the reciprocal axes of the conventional cell.", "The remaining notes are on the crystal's structure and ground state.", "r²SCAN+U can choose the wrong magnetic order, or give one to a crystal that really has none."], "caution": "The crystal's structure or ground state is in some doubt; see the notes after the results.", "values": {"band_gap_eV": 2.67, "gap_type": "indirect", "valence_top_at": "zone-boundary point k = (0.5, 0.5, 0)", "conduction_bottom_at": "near k = (0.34, 0.09, 0.42)", "least_direct_gap_eV": 2.75, "least_direct_gap_at": "near k = (0.37, 0.02, 0.41)", "sizes_of_the_largest_moments_within_atomic_spheres_μB": {"Fe": 3.44}}, "structure": {"cell": {"a": 19.059, "b": 5.988, "c": 5.116, "beta": 90.14}, "sites": [["Mg", "8f", 0.2295, 0.1396, 0.2526], ["Fe", "4e", 0, 0.1544, 0.25], ["Nb", "8f", 0.1165, 0.3305, 0.7594], ["O", "8f", 0.0599, 0.1263, 0.9198], ["O", "8f", 0.0722, 0.3931, 0.4249], ["O", "8f", 0.1883, 0.3958, 0.0443], ["O", "8f", 0.1908, 0.1455, 0.616]], "relaxed_in": "r²SCAN+U (U = 2.5 eV on Fe)", "starting_structure": "a calculated one from the Materials Project"}, "ground_state": {"method": "r²SCAN+U", "program": "dft", "energy_above_hull_meV_per_atom": 10, "band_gap_eV": 2.13, "magnetic_order": "ferromagnetic", "kind_of_order_is_decided_in_this_method": false}, "notes_on_the_results": {"notes": ["Both edges belong to the minority spin.", "The remaining notes are on the crystal's structure and ground state.", "The lowest calculated mixture of competing phases rests on the fitted energy of Fe, with which that metal's compounds are usually off by 0.1 eV for each of its atoms, and seldom by over 0.3. Alloys and other metal-rich compounds of Fe are left out in r²SCAN+U, and one of them might lower the mixture.", "The magnetic order is undecided, since the lowest states are too close to rank with confidence."]}, "run_times": {"this_property": ["HSE06 single point with band energies (26 atoms, 24 k-points, bands at 4 k-points, spin-polarised): 83 s on 16 vCPUs (AMD EPYC)."]}}